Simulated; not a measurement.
{"series": "The residual resistivity of aluminides with Ag on sites of Al, about 6 for each 100 of all the crystal's sites", "what_changes": "the host", "about": "These values are gathered from the members' own records, and the series may have further members that aren't given here. A pair of members is compared in the methods that have both. The methods disagree on it if two put it in opposite orders, each by more than any stated margin, and it's otherwise too close to tell if one is within that margin. Signs are counted likewise. A percentage is null where the mean size is within the margin. Agreement between methods doesn't show that they're right.", "quantities": [{"quantity": "the residual resistivity, in µΩ·cm", "methods_and_checks": ["The Kubo–Greenwood formula on plane-wave DFT in VASP, with our own extrapolation from an added scattering rate η to none, in three random supercells of about 200 sites, with their atoms at rest after relaxations by a learned potential and then PBEsol. The cells' scatter leaves a value unsure by several per cent or more, in all the methods alike, so close members' order is unsure. We didn't calculate whether a crystal would hold so much disorder. We compared about 680 of our results with about 3 defects for each 100 sites, in PBEsol, with the dilute limit by another method and program, which they needn't match exactly. In hosts with ample carriers, about 530 defects with no spin gave a median of 0.99 times that limit, with four fifths between 0.78 and 1.22 times, and all between 0.3 and 2.5. Another 70 weak scatterers, whose limit is under 5 µΩ·cm, gave 0.8 to 2.3 times, and 34 that were run with spin 0.2 to 1.9. In semimetals and other hosts with few carriers, 46 gave 0.1 to 3.3 times. That leaves out the cases that we call unresolved and ten whose guests lay in another place, and no larger amount was compared. The functionals share these errors, so their spread is no bound on them. This method narrowly passed its lab check on crystals. r²SCAN (or PBEsol, for three with moments) was off by a factor of 1.32 on average, where our limit for passing is 1.35, against the measured residual resistivities of 21 crystals with 2 to 26% of vacancies or solutes. It gave 0.6 to 1.3 times the measured value, but 3.5 times for one nitride whose perfect crystal is unstable. It put in the right order all ten pairs that differ only in amount, and whose measured values differ by over 20%. None had interstitials or exchanged atoms, and none was of NiAl, TiN, Ru, Mo, Rh or Ir."], "members": [{"member": "Al3Sc (L12), with 5.8 for each 100 of all its sites, which is 8% of its Al sites", "r²SCAN": 34.1, "PBEsol": 33.6, "LDA": 33.5}, {"member": "CuAl2 (θ phase), with 6.2 for each 100 of all its sites, which is 9% of its Al sites", "r²SCAN": 18.6, "PBEsol": 16.9, "LDA": 16.4}, {"member": "NiAl (CsCl type), with 6.1 for each 100 of all its sites, which is 12% of its Al sites", "r²SCAN": 10.5, "PBEsol": 10.2, "LDA": 10.1}], "agreement": {"margin": 2.0, "all methods": {"on_each_member's_sign": {"agree": 3, "disagree": 0}, "on_each_pair's_order": {"agree": 3, "disagree": 0}}, "PBEsol against r²SCAN": {"on_each_member's_sign": {"agree": 3, "disagree": 0}, "on_each_pair's_order": {"agree": 3, "disagree": 0}, "mean_difference": -0.833, "mean_absolute_difference_as_percent_of_the_mean_size": 4.0, "mean_absolute_difference_in_changes_between_members_as_percent_of_their_mean_size": 5.9}, "LDA against r²SCAN": {"on_each_member's_sign": {"agree": 3, "disagree": 0}, "on_each_pair's_order": {"agree": 3, "disagree": 0}, "mean_difference": -1.07, "mean_absolute_difference_as_percent_of_the_mean_size": 5.1, "mean_absolute_difference_in_changes_between_members_as_percent_of_their_mean_size": 7.6}}}]}